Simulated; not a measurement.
{"formula": "BaSr3Zr4O12", "space_group": "Pm", "property": "refractive index and optical absorption", "method": {"name": "r²SCAN by independent particles, moved to HSE06's gap, without excitons, local fields, phonons or spin–orbit coupling", "program": "dft", "known_error": "In our tests on 54 crystals with direct gaps over 1.2 eV, it missed the refractive index measured below the gap by 3% on average, while Abbe numbers were about a quarter too high, and absorption near the edge was often only half the measured."}, "notes": ["The remaining notes are on the crystal's structure and ground state.", "The gap in r²SCAN is typically 20 to 30% too narrow, by our tests."], "values": {"refractive_index_at_long_wavelengths": 2.0, "electronic_permittivity": 3.99, "refractive_index_at_589_nm": 2.04, "refractive_index_at_589_nm_by_polarisation": {"at 18° from c": 2.03, "along b": 2.03, "at 18° from a": 2.04}, "birefringence_at_long_wavelengths": 0.012, "birefringence_at_589_nm": 0.012, "abbe_number": 37, "onset_of_direct_absorption_at_1_per_μm_eV": 5.35, "onset_above_band_gap_eV": 0.23, "onset_of_direct_absorption_at_10_per_μm_eV": 5.7, "direct_absorption_at_589_nm_per_μm": 0, "efficiency_of_an_ideal_solar_cell_0.5_μm_thick_by_direct_absorption_percent": 0.0}, "structure": {"cell": {"a": 5.845, "b": 8.259, "c": 5.862, "beta": 90.18}, "sites": [["Ba", "1a", 0.0002, 0, 0.0014], ["Sr", "1a", 0.4896, 0, 0.4873], ["Sr", "1b", 0.4981, 0.5, 0.5337], ["Sr", "1b", 0.9905, 0.5, 0.0411], ["Zr", "2c", 0.4952, 0.2531, 0.0117], ["Zr", "2c", 0.9963, 0.2524, 0.5154], ["O", "1a", 0.5437, 0, 0.0366], ["O", "1a", 0.9279, 0, 0.5099], ["O", "1b", 0.064, 0.5, 0.5087], ["O", "1b", 0.4231, 0.5, 0.9853], ["O", "2c", 0.2226, 0.2294, 0.2386], ["O", "2c", 0.2803, 0.2126, 0.7285], ["O", "2c", 0.7212, 0.2909, 0.2878], ["O", "2c", 0.7764, 0.2862, 0.7926]], "relaxed_in": "r²SCAN", "starting_structure": "a calculated one from the Materials Project"}, "ground_state": {"method": "r²SCAN", "program": "dft", "energy_above_hull_meV_per_atom": 9, "magnetic_order": "none"}, "notes_on_the_results": {"notes": ["Every transition is moved up by 1.01 eV, which makes the least direct gap 5.17 eV, as in HSE06. The band gap in HSE06 is 5.13 eV, and without phonons nothing is absorbed between the two.", "The transition across r²SCAN's least direct gap, at Γ, is weak: its Kane energy 2|p|²/m is 0.03 eV, as a mean over polarisations. The first transition at that point whose mean Kane energy is 1 eV or more lies 0.19 eV higher.", "The polarisations' onsets lie close together: their spread, from where one reaches 1 per μm to where all do, is 0.05 eV.", "Up to 12 eV, the mean ε₂, smoothed, has peaks of 6.2 at 7.8 eV, 5.9 at 9.8 eV and 5.4 at 11.4 eV.", "The onsets share the error of HSE06's gap. In our tests on crystals other than halides to which it gave 4 to 6 eV, HSE06 missed 14 measured band gaps by 0.4 eV on average, nearly always too narrow, and 28 edges of absorption by as much, either way."]}, "run_times": {"this_property": ["HSE06 single point with band energies (20 atoms, 24 k-points, bands at 6 k-points): 27 s on 16 vCPUs (AMD EPYC).", "r²SCAN single point with independent-particle optics, 2 runs (20 atoms, 72 k-points): 63 s (1 k-point for the optics, 75 empty bands) and 14 min (101 empty bands) on 4 vCPUs (AMD EPYC).", "Together these used 66 vCPU-minutes."]}}